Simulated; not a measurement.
{"formula": "NaLaGa4S8", "space_group": "Fddd", "property": "point defect", "of": {"defect": "Zr on La's site", "site": ["La", "8a", 0.125, 0.125, 0.125]}, "method": {"name": "HSE06 supercell at one k-point, with the atoms held where r²SCAN left them after a search in PBEsol, and corrected for its size", "program": "VASP 6.6.1, with our DFT code for the band gap and the permittivities, and pydefect 0.10.1 for the correction"}, "notes": ["Charges from +1 to −1 were calculated, in a supercell of 56 atoms whose images lie 11.9 Å apart. There, at one mean-value k-point, away from Γ, VASP relaxed eleven defect structures with PBEsol, and then, with r²SCAN, the best at each charge that the defect held. A relaxation stops, often at its first step in the second functional, once it is predicted to gain under 4 meV more in the first or 8 meV in the second, and that gain is counted. One that runs out of steps may have up to 50 meV left. The size correction (after Kumagai and Oba) uses a static permittivity of 9.1 to 11.0 by axis. Of two sites it is on the one that is lowest at a charge of +1, by 0.15 eV in PBEsol. Its other charges were started only there, and on another site its levels may differ.", "Where Zr has a partly filled d or f shell, its levels are less sure, since its structures and spins come from semilocal functionals, and a hybrid too can misplace such a shell. Much of the conduction-band bottom lies on La, whose 4f levels r²SCAN misplaces, so the defect's levels are less sure than usual.", "Only the nearest neighbours are listed, so longer bonds may be left out.", "The remaining notes are on the crystal's structure and ground state.", "The gap in r²SCAN is typically 20 to 30% too narrow, by our tests."], "caution": "Some of these results are doubtful; see the notes after them.", "values": {"host_band_gap_eV": 3.22, "stable_charges": [1, 0], "transition_levels": [{"charges": "+1/0", "above_valence_band_eV": 2.0, "below_conduction_band_eV": 1.22}]}, "structure": {"origin_choice": 2, "cell": {"a": 12.205, "b": 20.365, "c": 20.518}, "sites": [["Na", "16g", 0.125, 0.125, 0.3719], ["La", "8a", 0.125, 0.125, 0.125], ["La", "8b", 0.125, 0.125, 0.625], ["Ga", "32h", 0.0855, 0.3047, 0.2501], ["Ga", "32h", 0.1244, 0.2612, 0.7522], ["S", "32h", 0.0034, 0.3438, 0.4974], ["S", "32h", 0.0022, 0.0016, 0.0838], ["S", "32h", 0.0042, 0.0019, 0.5834], ["S", "32h", 0.0149, 0.0802, 0.751]], "relaxed_in": "r²SCAN", "starting_structure": "a calculated one from the Materials Project"}, "ground_state": {"method": "r²SCAN", "program": "our DFT code", "energy_above_hull_meV_per_atom": 0, "magnetic_order": "none"}, "notes_on_the_results": {"notes": ["VASP then ran HSE06 on three of the defect's structures and on the perfect cell, with the atoms held. Those are the states that were stable in r²SCAN or might become so, with any other spin that lay lowest in PBEsol but that neither of the two could hold, and the hybrid hasn't tested any other charge. The valence-band top is the perfect cell's highest level, moved by r²SCAN's step from its k-point to the true top, and the gap of 3.2 eV is HSE06's by our DFT code.", "As the Fermi level rises through the gap, the defect's charge goes from +1 to 0. (+1/0) lies 2.00 eV above the valence-band top and 1.22 eV below the conduction-band bottom. No negative state was found to be stable in the gap (though the crossing (0/−1) lies only 0.42 eV inside the conduction band).", "Counting from the valence-band top, the study from r²SCAN's energies, in the same gap, has (+1/0) at 2.02 eV.", "At a charge of +1, it has 8 S at 2.77 to 2.83 Å, where La had 8 S at 3.04 Å. At a charge of 0, with one unpaired electron and 85% of the atoms' spin on one Zr, it has 8 S at 2.85 to 2.88 Å, where La had 8 S at 3.04 Å.", "HSE06 often makes so wide a gap too narrow, by a few tenths of an eV or, in the widest, by over 2 eV, so levels may lie further from one edge or both than is given, and one just inside the true gap may be missed."], "on_the_method": {"known_error": "Twenty donors' levels were 0.13 eV from measured ones on average, but the eight deeper than 0.1 eV were 0.3 off and the worst 1.2."}}, "run_times": {"this_property": ["Our DFT code, r²SCAN single point (56 atoms, 2×2×2 k-mesh): 27 s on 4 vCPUs (AMD EPYC).", "Our DFT code, HSE06 single point (56 atoms, 4 k-points): 2.7 min on 32 vCPUs (Intel Xeon).", "Our DFT code, r²SCAN single point with band energies (56 atoms, 3×3×3 k-mesh, bands at 4 k-points): 14 s on 16 vCPUs (AMD EPYC).", "Our DFT code, r²SCAN DFPT Γ-point phonons, permittivity and Born charges with their ground state (56 atoms, 16 k-points, further k-points of its own for the field's response): 8.1 min on 16 vCPUs (AMD EPYC).", "pydefect, finite-size charge corrections, 13 runs: 1 to 3 s each on 4 vCPUs (AMD EPYC), summing to 27 s.", "Its runs, timed or not, include those on the perfect crystal, and the semilocal search for the defect's structures."]}}